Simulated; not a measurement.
{"reaction": "[Cd(H₂O)₇]²⁺ + Br⁻ ⇌ [CdBr(H₂O)₅]⁺ + 2 H₂O", "what": "Binding of Br⁻, to give Cd(II) with 1 × bromide, at a net charge of +1", "ligand": {"name": "bromide", "as_a_neutral_molecule": "HBr", "SMILES_without_its_movable_protons,_and_with_its_donors_numbered": "[Br-:1]"}, "about": "An equilibrium in water at 25 °C and infinite dilution, of the sort that decides what wet etches, cleans and polishes dissolve and keep in solution. A complex here has one central atom, and is given in its lowest form found, with whatever number of bound waters that has. Ions and ligands are crossed to fill series, so many of these species would really precipitate, polymerise or react further, or form too slowly to be seen, and none of that is considered.", "series": ["Binding of Br⁻, to give M(II) with 1 × bromide, at a net charge of +1", "Binding of L, with a charge of −1, to give Cd(II) with 1 × L, at a net charge of +1", "Binding of Br⁻, to give Cd(II) with n × bromide, at a net charge of +2 − n"], "method": {"solvent": "There are two models of the water, both inside a continuum. The fuller one gives each solute 12 explicit outer waters, beyond any that are bound to its centre. The other has no outer waters. The continuum has no hydrogen bonds, and hydrates small or highly charged ions too weakly, so without outer waters a reaction that neutralises charge is often too favourable by many powers of ten.", "structures": "The learned potential OrbMol-v2, with a cheap continuum and corrections from DFT, searched the number of bound waters, the donors, the protons' places, the shape and the conformation. The lowest forms were then relaxed in B3LYP-D4 by PySCF, in C-PCM water with SMD's radii, with def2-SVP on H to F, def2-TZVP on heavier atoms (less the main groups' f functions), and diffuse functions on N, chalcogens and halogens. They were ranked by their free energy in ωB97M-V, the main method, less 8 kJ/mol for each bound water, which is our estimate of its gain from outer waters. The lowest was given outer waters, as were any close second and any likely form with one or two more bound waters, which may last only among outer ones. The lowest of those was then taken, by that method and the potential's vibrations, or by DFT's own where those were in doubt. It's used in every method. The model with no outer waters uses the form from which that cluster was begun, which needn't be its own lowest. Except under its clusters, a species is described below as it is with no outer waters.", "outer_waters": "The learned potential searched about 250 arrangements of the outer waters on that form, and B3LYP-D4 relaxed the whole of the likeliest cluster in which the solute keeps its protons and ligands. Its vibrations are from one-sided differences of DFT's forces, less the potential's estimate of their anharmonic error. A solute X has the chemical potential of X(H₂O)₁₂, less that of (H₂O)₁₂ at a twelfth of the liquid's concentration. One minimum so stands for the liquid's many arrangements. Bound waters may come off as it relaxes, which leaves more than 12 outer ones, and those further ones are subtracted at water's own chemical potential. The solute's conformation isn't searched again among the waters, so it may keep an inner hydrogen bond that they would really open. A free ligand, or an ion with only water's ligands, usually has the mean of two or three independent searches. Any CCSD(T) value with outer waters is ωB97M-V's, plus what CCSD(T) changes in the reaction without them, in which each proton is for this counted as H₃O⁺ less H₂O. There is none if a species has another form among the waters.", "free_energies": "All methods share the terms for nuclear motion: a rigid rotor with B3LYP-D4's unscaled harmonic vibrations, from differences of its forces, with Grimme's free-rotor entropy for modes under about 100 cm⁻¹. Small imaginary wavenumbers, which waters' nearly free turns often give, count as real. The terms include the spin's multiplicity and the symmetry number, which for a complex and its clusters is that of its donors on the nearest ideal polyhedron, halved if it's chiral and its ligand isn't. A linear complex has the whole molecule's, if that is larger. Other forms, conformers and orbital degeneracy aren't counted. Solutes are at 1 mol/L, and water is the pure liquid.", "energies": "Final energies are single points by PySCF, in the def2-TZVPD basis with density fitting, in SMD's continuum of water at 25 °C, with SMD18's radii for Br and I and at least 2 Å for each metal. Elements past Kr have def2's scalar-relativistic core potentials, and there is no other relativity, no spin–orbit coupling and no counterpoise correction. The second continuum is C-PCM, with 1.2 times the van der Waals radii (1.32 Å for H, and at least 2.4 Å for metals) and no surface tensions. The values in a vacuum are on the same structures. There most ions with two or more negative charges don't bind their last electrons, which only the basis holds in. CCSD(T) is a composite estimate of its basis limit in a vacuum, with ωB97M-V's solvation energy added: Hartree–Fock in quadruple zeta, MP2's correlation extrapolated from triple and quadruple zeta (both by PySCF), and Psi4's DLPNO-CCSD(T) less its local MP2 in triple zeta, with its normal cut-offs, but for a tight one on pairs and looser ones on triples. The bases are jun-cc-pV(n+d)Z for H, B to F and Al to Cl, cc-pwCVnZ for the d block, and aug-cc-pwCVnZ less its highest diffuse shell for the heavier p block, with core potentials from Cu on. The d block's outer cores and the heavier p block's d shells are correlated, and other cores are frozen. On 14 small reactions of ours, the local approximation was 0.014 eV (0.6% of their mean size) from canonical CCSD(T) on average, and at most 0.04 eV (3%), and bound every complex a little too weakly.", "water": "With outer waters, a water molecule's chemical potential is the step from (H₂O)₁₂ to (H₂O)₁₃, by the means of about 16 searches of each. Without them, it's that of one molecule in the continuum, at 55.34 mol/L.", "properties": "Charges, spins and Wiberg's bond orders are of ωB97M-V's orbitals in SMD, in intrinsic atomic orbitals that are built on the free atoms' Hartree–Fock orbitals. The frontier levels are that calculation's too, where the lowest empty one is often a diffuse state, and the dipole is about the centre of mass.", "tests": "Of 464 species that were searched again with twice the starts, 13 came out over 14 kJ/mol lower with outer waters, which is 2.5 powers of ten in a constant, and 13 as much higher. The largest fall was 25 kJ/mol. Of 925 searches of outer waters on ions that had several, 1 ended over 25 kJ/mol above their middle one, or the lower of two. Such a stray is left out, but wouldn't be noticed in a complex with a ligand, which nearly always has only one. In 189 reactions with no outer waters, ωB97M-V/def2-QZVPPD was 2.9 kJ/mol from the main method on average (4.2% of their free energies' mean size). In 189 reactions with no outer waters, ωB97M-V by Psi4 was 0.9 kJ/mol from the main method on average (1.3% of their free energies' mean size).", "runs": "The runs below include those on rival forms, whose warnings needn't apply to the forms that are used."}, "results": [{"model": "with 12 outer waters", "equation": "[Cd(H₂O)₇]²⁺ + Br⁻ ⇌ [CdBr(H₂O)₅]⁺ + 2 H₂O", "known_error": "Against 553 binding constants that were measured, or follow from measured constants, ωB97M-V's values with 12 outer waters were 2.5 powers of ten off on average (50% of their mean size), with a mean error of +1.8. The other methods' average misses were: PBE0-D3(BJ) 3.3, r²SCAN-D4 2.9, CCSD(T) 2.5 (on 131). Between like-charged cases that differ only in the ion or the ligand, the 2741 changes were off by 67% of their measured mean size, and 92% of the 1754 of a power of ten or more had the right sign. Within one oxidation state, the 2708 changes were off by 67% of their measured mean size, and 92% of the 1736 of a power of ten or more had the right sign. The check of ωB97M-V, whose marks were 2 powers of ten, 50% and 85%, was missed. For the 270 with a ligand that we class, like this one, as binding by one donor, the mean error was +0.3, with a standard deviation of 1.9. For the 137 with this case's charges, the mean error was +1.3, with a standard deviation of 2.0. For the 25 with this ion, the mean error was +1.1, with a standard deviation of 2.6. For the 9 with this ligand, the mean error was −0.7, with a standard deviation of 1.3.", "scatter": "Independent searches of one solute's outer waters scatter by about 6 kJ/mol, which here is a standard deviation of about 1.4 in the value.", "log₁₀ K of binding": {"ωB97M-V": 2.5, "PBE0-D3(BJ)": 5.0, "r²SCAN-D4": 3.3, "CCSD(T)": 4.5}, "agreement": "The 4 methods agree in sign, and span 2.5, or 100% of ωB97M-V's value. They share the structures and the model of the water, whose errors aren't in that spread."}, {"model": "with no outer waters", "equation": "[Cd(H₂O)₇]²⁺ + Br⁻ ⇌ [CdBr(H₂O)₅]⁺ + 2 H₂O", "known_error": "Against 553 binding constants that were measured, or follow from measured constants, ωB97M-V's values with no outer waters were 9.3 powers of ten off on average (185% of their mean size), with a mean error of +9.3. The other methods' average misses were: PBE0-D3(BJ) 10.0, r²SCAN-D4 10.1, LC-ωPBE-D3(BJ) 10.4, CCSD(T) 9.1 (on 188). Between like-charged cases that differ only in the ion or the ligand, the 2741 changes were off by 121% of their measured mean size, and 93% of the 1754 of a power of ten or more had the right sign. Within one oxidation state, the 2708 changes were off by 120% of their measured mean size, and 93% of the 1736 of a power of ten or more had the right sign. The check of ωB97M-V, whose marks were 2 powers of ten, 50% and 85%, was missed. For the 270 with a ligand that we class, like this one, as binding by one donor, the mean error was +6.9, with a standard deviation of 5.1. For the 137 with this case's charges, the mean error was +7.7, with a standard deviation of 4.2. For the 25 with this ion, the mean error was +6.9, with a standard deviation of 4.5. For the 9 with this ligand, the mean error was +8.0, with a standard deviation of 1.6.", "log₁₀ K of binding": {"ωB97M-V": 10.4, "PBE0-D3(BJ)": 12.0, "r²SCAN-D4": 10.5, "LC-ωPBE-D3(BJ)": 12.0, "CCSD(T)": 12.4}, "agreement": "The 5 methods agree in sign, and span 2.0, or 19% of ωB97M-V's value. They share the structures and the model of the water, whose errors aren't in that spread.", "in_another_continuum": {"ωB97M-V in C-PCM": 9.5}}], "free_energy's_parts_kJ_per_mol": {"ωB97M-V energy in a vacuum": -770.2, "ωB97M-V SMD solvation": 741.0, "B3LYP-D4 nuclear motion, with spin and symmetry": -30.2, "total with no outer waters": -59.4, "ωB97M-V change to the model with outer waters": 45.3, "total with 12 outer waters": -14.2}, "species": [{"species": "[Cd(H₂O)₇]²⁺", "spin": "singlet", "coordination_number": 7, "shape": "capped trigonal prismatic", "bonds_to_the_centre": [{"donor": "H₂O", "B3LYP-D4_lengths_Å": [2.363, 2.377, 2.39, 2.394, 2.402, 2.414, 2.434], "ωB97M-V_bond_orders": [0.1, 0.1, 0.09, 0.09, 0.09, 0.09, 0.08]}], "ωB97M-V_charges_e": {"Cd": 1.61, "H₂O, on average": 0.06}, "most_positive_proton": {"on": "O", "ωB97M-V_charge_e": 0.429, "B3LYP-D4_bond_length_Å": 0.971}, "ωB97M-V_levels_eV": {"highest filled": -11.826, "lowest empty": 0.205}, "ωB97M-V_dipole_D": 5.0, "ωB97M-V_SMD_solvation_energy_kJ_per_mol": -905.4, "CCSD_T1_diagnostic": 0.0099, "B3LYP-D4_zero_point_energy_kJ_per_mol": 440.9, "B3LYP-D4_symmetric_stretch_of_the_bonds_to_the_centre_cm⁻¹": 290, "symmetry_number": 2, "searched": {"relaxations by the learned potential": 264, "constitutions ranked by DFT": 12, "forms that DFT began to relax": 7}, "other_forms": [{"form": "[Cd(H₂O)₆]²⁺", "spin": "singlet", "shape": "octahedral", "donors": {"H₂O": 6}, "free_energy_above_it_with_no_outer_waters_kJ_per_mol": {"ωB97M-V": -4.4, "PBE0-D3(BJ)": -9.8, "r²SCAN-D4": -1.4, "LC-ωPBE-D3(BJ)": -11.4}}, {"form": "[Cd(H₂O)₅]²⁺", "spin": "singlet", "shape": "trigonal bipyramidal", "donors": {"H₂O": 5}, "free_energy_above_it_with_no_outer_waters_kJ_per_mol": {"ωB97M-V": 10.3, "PBE0-D3(BJ)": 2.7, "r²SCAN-D4": 17.3, "LC-ωPBE-D3(BJ)": -0.6}}], "forms_compared_with_outer_waters": {"about": "Each is from its own search, and as DFT left it. Their free energies are by ωB97M-V and the learned potential's vibrations, and are unsure by about 10 kJ/mol. ", "forms": [{"form": "[Cd(H₂O)₇]²⁺", "spin": "singlet", "shape": "capped trigonal prismatic", "donors": {"H₂O": 7}, "free_energy_kJ_per_mol": 0}, {"form": "[Cd(H₂O)₆]²⁺", "spin": "singlet", "shape": "octahedral", "donors": {"H₂O": 6}, "free_energy_kJ_per_mol": 0}]}, "its_clusters_with_outer_waters": [{"hydrogen_bonds_given_to_the_outer_waters": 13, "hydrogen_bonds_taken_from_them": 3, "ωB97M-V_charge_on_them_e": 0.59, "B3LYP-D4_bonds_to_the_centre_Å": {"H₂O": [2.393, 2.398, 2.408, 2.408, 2.417, 2.456, 2.457]}, "ωB97M-V_chemical_potential_less_that_with_no_outer_waters_kJ_per_mol": -9.7}, {"hydrogen_bonds_given_to_the_outer_waters": 14, "hydrogen_bonds_taken_from_them": 4, "ωB97M-V_charge_on_them_e": 0.58, "B3LYP-D4_bonds_to_the_centre_Å": {"H₂O": [2.386, 2.4, 2.403, 2.42, 2.434, 2.437, 2.493]}, "ωB97M-V_chemical_potential_less_that_with_no_outer_waters_kJ_per_mol": -15.1}]}, {"species": "Br⁻", "spin": "singlet", "ωB97M-V_most_negative_donor's_charge_e": -1.0, "ωB97M-V_levels_eV": {"highest filled": -8.432, "lowest empty": 1.622}, "ωB97M-V_dipole_D": 0.0, "ωB97M-V_SMD_solvation_energy_kJ_per_mol": -253.0, "CCSD_T1_diagnostic": 0.0053, "B3LYP-D4_zero_point_energy_kJ_per_mol": 0.0, "symmetry_number": 1, "its_clusters_with_outer_waters": [{"hydrogen_bonds_given_to_the_outer_waters": 0, "hydrogen_bonds_taken_from_them": 4, "ωB97M-V_charge_on_them_e": -0.25, "ωB97M-V_chemical_potential_less_that_with_no_outer_waters_kJ_per_mol": -22.8}, {"hydrogen_bonds_given_to_the_outer_waters": 0, "hydrogen_bonds_taken_from_them": 5, "ωB97M-V_charge_on_them_e": -0.27, "ωB97M-V_chemical_potential_less_that_with_no_outer_waters_kJ_per_mol": -19.4}, {"hydrogen_bonds_given_to_the_outer_waters": 0, "hydrogen_bonds_taken_from_them": 4, "ωB97M-V_charge_on_them_e": -0.24, "ωB97M-V_chemical_potential_less_that_with_no_outer_waters_kJ_per_mol": -23.0}]}, {"species": "[CdBr(H₂O)₅]⁺", "spin": "singlet", "coordination_number": 6, "shape": "distorted octahedral", "opposite_each_other": ["Br and H₂O", "H₂O and H₂O", "H₂O and H₂O"], "bonds_to_the_centre": [{"donor": "Br", "B3LYP-D4_lengths_Å": [2.617], "ωB97M-V_bond_orders": [0.3]}, {"donor": "H₂O", "B3LYP-D4_lengths_Å": [2.374, 2.385, 2.387, 2.391, 2.391], "ωB97M-V_bond_orders": [0.09, 0.09, 0.09, 0.09, 0.09]}], "ωB97M-V_charges_e": {"Cd": 1.52, "Br": -0.79, "H₂O, on average": 0.05}, "most_positive_proton": {"on": "O", "ωB97M-V_charge_e": 0.43, "B3LYP-D4_bond_length_Å": 0.971}, "ωB97M-V_levels_eV": {"highest filled": -9.603, "lowest empty": 0.294}, "ωB97M-V_dipole_D": 13.13, "ωB97M-V_SMD_solvation_energy_kJ_per_mol": -355.9, "CCSD_T1_diagnostic": 0.0096, "B3LYP-D4_zero_point_energy_kJ_per_mol": 314.4, "symmetry_number": 4, "searched": {"relaxations by the learned potential": 132, "constitutions ranked by DFT": 5, "forms that DFT began to relax": 6}, "other_forms": [{"form": "[CdBr(H₂O)₄]⁺", "spin": "singlet", "shape": "trigonal bipyramidal", "donors": {"Br": 1, "H₂O": 4}, "free_energy_above_it_with_no_outer_waters_kJ_per_mol": {"ωB97M-V": 4.3, "PBE0-D3(BJ)": 1.1, "r²SCAN-D4": 7.4, "LC-ωPBE-D3(BJ)": 0.3}}, {"form": "[CdBr(H₂O)₃]⁺", "spin": "singlet", "shape": "tetrahedral", "donors": {"Br": 1, "H₂O": 3}, "free_energy_above_it_with_no_outer_waters_kJ_per_mol": {"ωB97M-V": 13.7, "PBE0-D3(BJ)": 7.4, "r²SCAN-D4": 20.2, "LC-ωPBE-D3(BJ)": 6.1}}], "B3LYP-D4_harmonic_wavenumbers_cm⁻¹": "52i 30 38 47 57 63 65 71 77 84 91 105 114 130 158 199 218 243 245 282 377 380 392 405 409 477 484 492 495 510 1571 1573 1575 1576 1581 3749 3751 3752 3752 3754 3825 3828 3828 3829 3831", "B3LYP-D4_atoms_Å": "Cd 0.000 0.000 0.000; Br -1.570 -1.776 1.111; O 0.138 1.540 1.815; O 1.340 1.653 -1.053; O 0.463 -1.199 -2.017; O -1.661 1.330 -1.092; O 2.148 -0.727 0.745; H 0.441 2.413 1.515; H -0.722 1.704 2.236; H 1.107 1.772 -1.988; H 2.278 1.403 -1.056; H 0.307 -0.650 -2.803; H -0.114 -1.972 -2.134; H -1.643 2.246 -0.771; H -2.565 1.023 -0.915; H 2.118 -1.063 1.656; H 2.462 -1.478 0.215", "forms_compared_with_outer_waters": {"about": "Each is from its own search, and as DFT left it. Their free energies are by ωB97M-V and the learned potential's vibrations, and are unsure by about 10 kJ/mol. ", "forms": [{"form": "[CdBr(H₂O)₅]⁺", "spin": "singlet", "shape": "octahedral", "donors": {"Br": 1, "H₂O": 5}, "free_energy_kJ_per_mol": 0}, {"form": "[CdBr(H₂O)₆]⁺", "spin": "singlet", "shape": "pentagonal bipyramidal", "donors": {"Br": 1, "H₂O": 6}, "free_energy_kJ_per_mol": 26}]}, "its_clusters_with_outer_waters": [{"hydrogen_bonds_given_to_the_outer_waters": 10, "hydrogen_bonds_taken_from_them": 7, "ωB97M-V_charge_on_them_e": 0.31, "B3LYP-D4_bonds_to_the_centre_Å": {"Br": [2.695], "H₂O": [2.331, 2.383, 2.385, 2.388, 2.429]}, "ωB97M-V_chemical_potential_less_that_with_no_outer_waters_kJ_per_mol": -7.0}], "the_first_cluster's_B3LYP-D4_atoms_Å": "Cd 0.000 0.000 0.000; Br -1.570 -1.561 1.537; O 0.810 1.289 1.765; O 0.940 1.530 -1.567; O -0.273 -1.434 -1.890; O -1.863 1.485 -0.473; O 2.127 -1.055 0.224; H 1.670 1.733 1.539; H 0.181 2.020 1.995; H 0.579 1.281 -2.451; H 1.915 1.375 -1.586; H -0.194 -0.858 -2.685; H -1.222 -1.725 -1.882; H -1.465 2.379 -0.533; H -2.441 1.514 0.327; H 2.310 -1.113 1.198; H 2.055 -1.972 -0.139; O -0.961 3.322 2.171; H -0.844 3.635 1.253; H -1.780 2.786 2.155; O 3.183 2.464 1.166; H 2.884 3.385 0.967; H 3.413 2.042 0.309; O 2.022 4.900 0.721; H 2.456 5.517 0.113; H 1.214 4.596 0.246; O -0.194 3.784 -0.593; H 0.323 3.059 -1.031; H -0.477 4.379 -1.303; O 4.431 1.062 3.180; H 4.074 1.652 2.475; H 5.309 0.799 2.867; O -3.081 1.436 1.969; H -4.036 1.478 2.134; H -2.818 0.509 2.145; O -2.953 0.636 -2.797; H -2.659 1.049 -1.946; H -3.703 1.164 -3.110; O 1.517 -3.352 -1.088; H 2.130 -3.643 -1.780; H 0.864 -2.769 -1.542; O -2.944 -1.928 -1.702; H -2.972 -1.798 -0.737; H -3.144 -1.043 -2.085; O 2.354 -0.780 2.919; H 3.161 -0.232 3.063; H 1.653 -0.109 2.787; O 3.509 0.877 -1.066; H 4.259 0.622 -1.625; H 3.174 0.051 -0.634; O -0.386 0.580 -3.760; H -1.359 0.679 -3.615; H -0.236 0.626 -4.716"}], "run_times": ["a search by a learned potential (OrbMol-v2, with a cheap continuum), with single points by B3LYP-D4 in C-PCM water in PySCF, 2 runs (3 to 25 atoms): 18 to 315 s each on 8 vCPUs (AMD EPYC).", "relaxation of the likeliest forms by B3LYP-D4 in C-PCM water, in PySCF, 5 runs (11 to 25 atoms): 116 to 735 s each on 8 vCPUs (AMD EPYC, Intel Xeon).", "a search by a learned potential (OrbMol-v2, with a cheap continuum), with single points and forces by B3LYP-D4 in C-PCM water in PySCF, 2 runs (20 to 25 atoms): 228 to 247 s each on 8 vCPUs (AMD EPYC, Intel Xeon).", "relaxation of the likeliest forms by B3LYP-D4 in C-PCM water, in PySCF (3 atoms): 17 s on 4 vCPUs (AMD EPYC).", "vibrations by B3LYP-D4 in C-PCM water, in PySCF, 3 runs (3 to 11 atoms): 5 to 287 s each on 4 vCPUs (AMD EPYC).", "def2-TZVPD single points in PySCF, in four functionals in SMD water, and in ωB97M-V also in C-PCM and a vacuum, 12 runs (1 to 22 atoms): 11 to 741 s each on 4 vCPUs (AMD EPYC, Intel Xeon).", "vibrations by B3LYP-D4 in C-PCM water, in PySCF, 6 runs (14 to 22 atoms): 158 to 422 s each on 16 vCPUs (AMD EPYC, Intel Xeon).", "a search of outer waters by a learned potential (OrbMol-v2, with a cheap continuum), 9 runs (37 to 58 atoms): 426 to 1,095 s each on 32 vCPUs (AMD EPYC, Intel Xeon).", "relaxation with outer waters by B3LYP-D4 in C-PCM water, in PySCF, 9 runs (37 to 58 atoms): 309 to 1,547 s each on 16 vCPUs (AMD EPYC, Intel Xeon).", "def2-TZVPD single points in PySCF, in three functionals in SMD water, 3 runs (56 to 58 atoms): 701 to 789 s each on 32 vCPUs (AMD EPYC).", "def2-TZVPD single points in PySCF, in three functionals in SMD water, 3 runs (53 to 55 atoms): 931 to 1,406 s each on 16 vCPUs (AMD EPYC, Intel Xeon).", "vibrations with outer waters by B3LYP-D4 in C-PCM water, in PySCF, 9 runs (37 to 58 atoms): 790 to 3,060 s each on 32 vCPUs (AMD EPYC, Intel Xeon).", "single point by B3LYP-D4 in C-PCM water, in PySCF (1 atoms): 13 s on 4 vCPUs (AMD EPYC).", "def2-TZVPD single points in PySCF, in three functionals in SMD water, 3 runs (37 atoms): 606 to 923 s each on 8 vCPUs (AMD EPYC).", "a search for forms with more bound waters by a learned potential (OrbMol-v2, with a cheap continuum), with single points by B3LYP-D4 in C-PCM water in PySCF (20 atoms): 59 s on 8 vCPUs (Intel Xeon)."]}